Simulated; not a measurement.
{"series": "dissociative adsorption, as the site changes (reaction: GaCl₃(g) → GaCl₂* + Cl*; crystal: InN; face: (10-10); cover of the other sites: none)", "what_changes": "the site", "about": "These values are gathered from the members' own records, and the series may have further members that aren't given here. A pair of members is compared in the methods that have both. The methods disagree on it if two put it in opposite orders, each by more than any stated margin, and it's otherwise too close to tell if one is within that margin. Signs are counted likewise. A percentage is null where the mean size is within the margin. Agreement between methods doesn't show that they're right.", "quantities": [{"quantity": "the adsorption energy, in eV", "methods_and_checks": ["Plane-wave PAW DFT on slabs in the DFT code, with no zero-point terms. A learned potential proposed the structures, r²SCAN+rVV10 converged them, and any other method is a single point on those. This sort of step missed our check against measurements. Against 3 measured activation energies of hydrides' and HCl's sticking on Si(001) and Ge(001), with zero-point terms added and the lowest of our mechanisms for each, r²SCAN+rVV10 was off by 0.33 eV on average (98% of their mean size), and too low in each. On the same structures the error was 0.26 eV (77%) in HSE06-D3(BJ), 0.21 eV (62%) in rev-vdW-DF2, 0.19 eV (57%) in RPBE. An apparent activation energy of sticking is only a rough measure of the saddle's energy from the gas. RPBE has no dispersion term, so can put a state that dispersion binds, as it does a large adsorbed molecule, far too high. The methods' agreement is therefore also counted without it."], "members": [{"member": "at two bonded surface atoms (bare In and bare N)", "note": "In its lowest product a fragment is also bonded to a further atom of the surface, and other members may have missed such a form.", "r²SCAN+rVV10": -3.61, "HSE06-D3(BJ)": -3.8, "rev-vdW-DF2": -3.13, "RPBE": -2.13}, {"member": "at two top atoms that face each other across a trough (bare In and bare N)", "note": "Its own record lists a doubt. In its lowest product a fragment is also bonded to a further atom of the surface, and other members may have missed such a form. Its reaction energy is for the product in which GaCl₂ goes to the N atom and Cl to the In atom, and its other values are for a path on which GaCl₂ goes to the In atom and Cl to the N atom.", "r²SCAN+rVV10": -3.61, "HSE06-D3(BJ)": -3.8, "rev-vdW-DF2": -3.12, "RPBE": -2.13}], "agreement": {"margin": 0.03, "all methods but RPBE": {"on_each_member's_sign": {"agree": 2, "disagree": 0}, "on_each_pair's_order": {"agree": 0, "disagree": 0, "too_close_to_tell": 1}}, "all methods": {"on_each_member's_sign": {"agree": 2, "disagree": 0}, "on_each_pair's_order": {"agree": 0, "disagree": 0, "too_close_to_tell": 1}}, "HSE06-D3(BJ) against r²SCAN+rVV10": {"on_each_member's_sign": {"agree": 2, "disagree": 0}, "on_each_pair's_order": {"agree": 0, "disagree": 0, "too_close_to_tell": 1}, "mean_difference": -0.19, "mean_absolute_difference_as_percent_of_the_mean_size": 5.3, "mean_absolute_difference_in_changes_between_members_as_percent_of_their_mean_size": null}, "rev-vdW-DF2 against r²SCAN+rVV10": {"on_each_member's_sign": {"agree": 2, "disagree": 0}, "on_each_pair's_order": {"agree": 0, "disagree": 0, "too_close_to_tell": 1}, "mean_difference": 0.485, "mean_absolute_difference_as_percent_of_the_mean_size": 13.4, "mean_absolute_difference_in_changes_between_members_as_percent_of_their_mean_size": null}, "RPBE against r²SCAN+rVV10": {"on_each_member's_sign": {"agree": 2, "disagree": 0}, "on_each_pair's_order": {"agree": 0, "disagree": 0, "too_close_to_tell": 1}, "mean_difference": 1.48, "mean_absolute_difference_as_percent_of_the_mean_size": 41.0, "mean_absolute_difference_in_changes_between_members_as_percent_of_their_mean_size": null}}}, {"quantity": "the reaction energy, in eV", "methods_and_checks": ["Plane-wave PAW DFT on slabs in the DFT code, with no zero-point terms. A learned potential proposed the structures, r²SCAN+rVV10 converged them, and any other method is a single point on those. This sort of step missed our check against measurements. Against 3 measured activation energies of hydrides' and HCl's sticking on Si(001) and Ge(001), with zero-point terms added and the lowest of our mechanisms for each, r²SCAN+rVV10 was off by 0.33 eV on average (98% of their mean size), and too low in each. On the same structures the error was 0.26 eV (77%) in HSE06-D3(BJ), 0.21 eV (62%) in rev-vdW-DF2, 0.19 eV (57%) in RPBE. An apparent activation energy of sticking is only a rough measure of the saddle's energy from the gas. RPBE has no dispersion term, so can put a state that dispersion binds, as it does a large adsorbed molecule, far too high. The methods' agreement is therefore also counted without it."], "members": [{"member": "at two bonded surface atoms (bare In and bare N)", "note": "In its lowest product a fragment is also bonded to a further atom of the surface, and other members may have missed such a form.", "r²SCAN+rVV10": -3.92, "HSE06-D3(BJ)": -3.99, "rev-vdW-DF2": -3.39, "RPBE": -2.35}, {"member": "at two top atoms that face each other across a trough (bare In and bare N)", "note": "Its own record lists a doubt. In its lowest product a fragment is also bonded to a further atom of the surface, and other members may have missed such a form. Its reaction energy is for the product in which GaCl₂ goes to the N atom and Cl to the In atom, and its other values are for a path on which GaCl₂ goes to the In atom and Cl to the N atom.", "r²SCAN+rVV10": -3.72, "HSE06-D3(BJ)": -3.79, "rev-vdW-DF2": -3.21, "RPBE": -2.18}], "agreement": {"margin": 0.03, "all methods but RPBE": {"on_each_member's_sign": {"agree": 2, "disagree": 0}, "on_each_pair's_order": {"agree": 1, "disagree": 0}}, "all methods": {"on_each_member's_sign": {"agree": 2, "disagree": 0}, "on_each_pair's_order": {"agree": 1, "disagree": 0}}, "HSE06-D3(BJ) against r²SCAN+rVV10": {"on_each_member's_sign": {"agree": 2, "disagree": 0}, "on_each_pair's_order": {"agree": 1, "disagree": 0}, "mean_difference": -0.07, "mean_absolute_difference_as_percent_of_the_mean_size": 1.8, "mean_absolute_difference_in_changes_between_members_as_percent_of_their_mean_size": 0.0}, "rev-vdW-DF2 against r²SCAN+rVV10": {"on_each_member's_sign": {"agree": 2, "disagree": 0}, "on_each_pair's_order": {"agree": 1, "disagree": 0}, "mean_difference": 0.52, "mean_absolute_difference_as_percent_of_the_mean_size": 13.6, "mean_absolute_difference_in_changes_between_members_as_percent_of_their_mean_size": 10.0}, "RPBE against r²SCAN+rVV10": {"on_each_member's_sign": {"agree": 2, "disagree": 0}, "on_each_pair's_order": {"agree": 1, "disagree": 0}, "mean_difference": 1.55, "mean_absolute_difference_as_percent_of_the_mean_size": 40.7, "mean_absolute_difference_in_changes_between_members_as_percent_of_their_mean_size": 15.0}}}]}